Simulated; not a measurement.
{"formula": "Zr2BS", "space_group": "P6_3/mmc", "property": "Bader charges", "method": {"name": "r²SCAN, with Bader's analysis of the density", "program": "our DFT code", "known_error": "In our tests on over 100 crystals, our DFT code's and VASP's mean charges of an element differed by 0.01 e in the median, and by about 0.3 e at most, in perchlorates, where our DFT code's match a calculation with all the electrons."}, "notes": ["A Bader charge is not an oxidation state: in a salt it's usually smaller, and in an alloy it also counts how the atoms share the space.", "Our own script averages the atoms' charges, and gives any maximum of the density on a bond between two like atoms of a non-metal or metalloid to those atoms.", "Electrons between the atoms, as in an electride, count as an atom's unless the density has a maximum there."], "structure": {"cell": {"a": 3.522, "c": 12.32}, "sites": [["Zr", "4f", "1/3", "2/3", 0.6051], ["B", "2a", 0, 0, 0], ["S", "2c", "1/3", "2/3", 0.25]], "relaxed_in": "r²SCAN", "starting_structure": "a calculated one from the Open Quantum Materials Database"}, "values": {"mean_charges_e": {"Zr": 1.74, "B": -2.1, "S": -1.39}, "mean_basin_volumes_Å3": {"Zr": 13.3, "B": 17.3, "S": 22.2}}, "ground_state": {"method": "r²SCAN", "program": "our DFT code", "energy_above_hull_meV_per_atom": 0, "magnetic_order": "none"}, "run_times": {"this_property": ["Our DFT code, r²SCAN single point with Bader charges (8 atoms, 784 k-points): 15 s on 4 vCPUs (AMD EPYC)."]}}